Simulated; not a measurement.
{"formula": "CdInSnCl5", "space_group": "C2/c", "property": "electric field gradients and quadrupole couplings", "method": {"name": "r²SCAN+rVV10", "program": "dft", "known_error": "In our tests on 74 crystals, 83 quadrupole couplings of various elements lay typically 10% from the measured ones, and within 25% four times in five, though small ones can be far off."}, "notes": ["The gradients are for atoms at rest. Vzz is the tensor's principal value of largest size. A coupling is the size of eQVzz/h, for the isotope's tabulated quadrupole moment Q (Stone, IAEA, INDC(NDS)-0833, 2021). A site's number counts its element's sites in the structure's order.", "Spin–orbit coupling is left out, which can move the gradients at and beside In and Sn. In our tests it moved some heavy elements' by next to nothing, and Bi's in Bi₂Se₃ by over half.", "The remaining notes are on the crystal's structure and ground state.", "The gap of a halide in r²SCAN+rVV10 is typically 25 to 35% too narrow, by our tests."], "values": {"sites": {"Cd": {"Vzz_1e21_V_per_m2": -4.99, "asymmetry": 0.15}, "In": {"Vzz_1e21_V_per_m2": 6.4, "asymmetry": 0.38, "isotope": "115In", "quadrupole_coupling_size_MHz": 119, "highest_NQR_line_MHz": 19.7}, "Sn": {"Vzz_1e21_V_per_m2": -5.47, "asymmetry": 0.33}, "Cl1": {"Vzz_1e21_V_per_m2": -7.71, "asymmetry": 0.32, "Vzz_axis": "at 85° to its shortest bond (to Sn)", "isotope": "35Cl", "quadrupole_coupling_size_MHz": 15.2, "highest_NQR_line_MHz": 7.75}, "Cl2": {"Vzz_1e21_V_per_m2": 8.82, "asymmetry": 0.57, "Vzz_axis": "at 13° to its shortest bond (to Cd)", "isotope": "35Cl", "quadrupole_coupling_size_MHz": 17.4, "highest_NQR_line_MHz": 9.16}, "Cl3": {"Vzz_1e21_V_per_m2": 9.88, "asymmetry": 0.52, "Vzz_axis": "at 13° to its shortest bond (to Cd)", "isotope": "35Cl", "quadrupole_coupling_size_MHz": 19.5, "highest_NQR_line_MHz": 10.2}}}, "structure": {"cell": {"a": 8.91, "b": 12.189, "c": 9.713, "beta": 111.94}, "sites": [["Cd", "4e", 0, 0.3243, 0.25], ["In", "4e", 0, 0.6548, 0.25], ["Sn", "4a", 0, 0, 0], ["Cl", "4e", 0, 0.8933, 0.25], ["Cl", "8f", 0.1353, 0.2084, 0.1208], ["Cl", "8f", 0.1835, 0.4273, 0.4683]], "relaxed_in": "r²SCAN+rVV10", "starting_structure": "a calculated one from the Alexandria database"}, "ground_state": {"method": "r²SCAN+rVV10", "program": "dft", "energy_above_hull_meV_per_atom": 112, "magnetic_order": "none"}, "notes_on_the_results": {"notes": ["By Löwdin's projections, Cl1's p orbital along the axis of Vzz holds 1.94 electrons, and the two across it 1.75 each on average; Cl2's p orbital along the axis of Vzz holds 1.79 electrons, and the two across it 1.88 each on average; Cl3's p orbital along the axis of Vzz holds 1.77 electrons, and the two across it 1.90 each on average. These counts move charge from anions to cations, so they compare only between sites with like neighbours, and to about 0.03 electron. In our tests an imbalance of under 0.2 electron followed the gradient poorly."]}, "run_times": {"this_property": ["r²SCAN+rVV10 single point with electric field gradients (16 atoms, 84 k-points): 14 s on 16 vCPUs (Intel Xeon).", "r²SCAN+rVV10 single point (16 atoms, 84 k-points): 18 s on 16 vCPUs (Intel Xeon).", "Together these used 8.5 vCPU-minutes."]}}